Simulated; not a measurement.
{"formula": "HfZr3Sn2", "space_group": "P-4m2", "property": "relaxed structure and formation energy", "method": {"name": "r²SCAN", "program": "dft", "known_error": "On alloys and other crystals with few anions or none in our tests, it missed measured formation enthalpies by 0.05 eV per atom and volumes by 1.5% on average. Its competing phases and elements may have used any of our builds. Put on one zero, their energies agreed within 0.13 meV per atom in nine of ten, but about one magnetic run in fifty ended in another state."}, "notes": ["A learned potential took the relaxation's first steps, and DFT finished it. No distortion of lower symmetry was looked for, except any that an order of spins or orbitals brings, so the crystal may be unstable against one.", "The values with spin–orbit coupling rest on a further run, with no atom moved and the spins started along c. All the others leave it out.", "The hull is built from a list of measured and predicted phases of these elements, in the same method. Most of those were relaxed by a learned potential and then loosely by DFT, which in a few left the potential's cell as it was.", "In our tests the cohesive energies of 22 transition metals missed by 0.4 eV per atom on average, and a compound carries its elements' errors in proportion.", "The states at the Fermi level are averaged over about 0.1 eV.", "A label such as Zr1 counts that element's sites, in the structure's order.", "The formation energy is relative to hcp Hf, ω-Zr (lower in r²SCAN than its usual form) and grey Sn.", "Our list of phases has no other structure of this formula, so none was compared.", "r²SCAN puts grey tin, the reference for Sn, about 0.1 eV per atom too far below white tin, the metal (against the real difference in Mehl et al., arXiv:2010.07168). So a metal's formation energy can be about 0.1 eV too high for each Sn atom, as our fit to measured intermetallics also finds, with a wide scatter. That changes its energy above the hull only where elemental Sn is a competing phase."], "caution": "Some of these results are doubtful; see the notes after them.", "values": {"formation_energy_eV_per_atom": -0.486, "energy_above_hull_meV_per_atom": 61, "cohesive_energy_eV_per_atom": 5.48, "band_gap_eV": 0.0, "states_at_fermi_level_per_eV_per_atom": 0.66, "unenhanced_sommerfeld_coefficient_mJ_per_K2_per_mol_of_atoms": 1.56, "density_g_per_cm3": 8.34, "volume_Å3_per_atom": 22.88, "magnetic_order": "antiferromagnetic", "kind_of_order_is_decided_in_this_method": false, "net_moment_μB_per_formula_unit": 0.0, "formation_energy_with_spin_orbit_eV_per_atom": -0.488, "band_gap_with_spin_orbit_eV": 0.0, "states_at_fermi_level_with_spin_orbit_per_eV_per_atom": 0.66, "dimensions_of_bonding": 3, "is_polar": false, "nearest_neighbours_Å": {"Hf–Zr": 2.93, "Zr–Sn": 2.96}, "neighbours": {"Hf": "8 Zr (4 at 2.93 and 4 at 3.50 Å) and 4 Sn at 3.03 Å [distorted cuboctahedron]", "Zr1": "4 Hf at 2.93 Å, 4 Sn at 3.03 Å and 4 Zr at 3.50 Å [distorted cuboctahedron]", "Zr2": "5 Sn (1 at 2.96 and 4 at 2.99 Å), 2 Hf at 3.50 Å and 6 Zr (2 at 3.50 and 4 at 3.76 Å)", "Sn": "7 Zr (1 at 2.96, 4 at 2.99 and 2 at 3.03 Å) and 2 Hf at 3.03 Å"}, "lowest_mixture_of_other_formulas": [{"formula": "Zr5Sn3", "space_group": "P6_3/mcm", "share_of_atoms": 0.711, "formation_energy_eV_per_atom": -0.633, "structure_is_from": "the Materials Project"}, {"formula": "Hf5Zr5Sn6", "space_group": "Amm2", "share_of_atoms": 0.178, "formation_energy_eV_per_atom": -0.545, "structure_is_from": "Alexandria"}, {"formula": "Hf", "share_of_atoms": 0.111}], "energy_above_that_mixture_meV_per_atom": 61}, "structure": {"cell": {"a": 4.143, "c": 7.998}, "sites": [["Hf", "1a", 0, 0, 0], ["Zr", "1b", 0.5, 0.5, 0], ["Zr", "2g", 0, 0.5, 0.3531], ["Sn", "2g", 0, 0.5, 0.7233]], "relaxed_in": "r²SCAN", "before_relaxation": {"source": "a calculated one from the Alexandria database", "space_group": "P-4m2", "cell": {"a": 4.141, "c": 8.045}, "sites": [["Hf", "1a", 0, 0, 0], ["Zr", "1b", 0.5, 0.5, 0], ["Zr", "2g", 0, 0.5, 0.3553], ["Sn", "2g", 0, 0.5, 0.7234]]}}, "notes_on_the_results": {"notes": ["The magnetic order is undecided, since the lowest states are too close to rank with confidence. Only some starts reach its moments, and DFT often gives such a metal moments that the real one lacks, so this one's may not be real."]}, "run_times": {"relaxation_and_ground_state": ["The learned potential PET-MAD, first guess at the structure, which DFT may not use (6 atoms): 12 s on 4 vCPUs (Intel Xeon).", "r²SCAN single point, 14 runs: from 7 s (6 atoms, 216 k-points, light settings) to 52 s (12 atoms, 108 k-points, spin-polarised, light settings) on 4 vCPUs (AMD EPYC), summing to 5.4 min.", "r²SCAN single point (12 atoms, 360 k-points, spin-polarised): 63 s on 16 vCPUs (AMD EPYC).", "r²SCAN relaxation, 2 runs (6 atoms, 294 k-points, spin-polarised, 5 steps): 11 to 17 s each on 16 vCPUs (AMD EPYC).", "r²SCAN single point with band energies (12 atoms, 360 k-points, bands at 174 k-points, spin-polarised): 95 s on 16 vCPUs (AMD EPYC).", "r²SCAN single point with density of states (12 atoms, 72 k-points, 576-point k-mesh for the density of states, spin-polarised): 96 s on 16 vCPUs (Intel Xeon).", "r²SCAN+SOC single point with density of states (12 atoms, 72 k-points, 576-point k-mesh for the density of states): 71 s on 16 vCPUs (AMD EPYC).", "Together these used 1.9 vCPU-hours."]}}